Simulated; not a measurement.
{"material": "YCu₅ on Si(111)", "family": "metallic compounds on silicon and germanium", "design": {"semiconductor": "Si", "face": "(111)", "contact": "YCu5"}, "name": "YCu₅ on Si(111)", "semiconductor": "Si", "semiconductor_face": "(111)", "contact": "YCu5", "contact_structure": "relaxed from COD 2106139", "contact_space_group": "P6/mmm", "spin": "none, so any magnetic order is left out", "terminating_element": null, "segregated_element": null, "method": "Periodic cells of alternating semiconductor and contact, each with two interfaces and its own orientation of the contact, which takes the strain. The learned potential PET-MAD chose each cell's endings and arrangement. Our DFT code then relaxed all but the semiconductor's middle in r²SCAN (PAW, 480 eV). A barrier joins r²SCAN's Fermi level to the bulk's HSE06 band edges through the electrostatic potential in that middle, with spin–orbit coupling in the valence edge. It and the interface energy are means of the cell's two interfaces. The interface energy is against the bulk semiconductor and the strained contact, whose strain energy is the learned potential's, at the chemical potentials given, which are in the middle of any range that is left free, and against the pure element for any added atoms. That with no reservoir has each cell at the potentials that favour it least, of those that the two crystals allow. A relaxation has settled once its forces are under 0.12 eV/Å and the next step promises under 0.03 eV, or once they are under 0.35 eV/Å and two steps have gained under 0.03 eV.", "check_against_measurements": {"summary": "This method failed its comparison with measurements on such contacts. Against published barriers of 12 compound contacts on Si and Ge, half of them sputtered nitrides and most with one reading, it was 0.30 eV off (root mean square). The difference between two contacts was 0.36 eV off, which is worse than the 0.26 eV of predicting none, and had the right sign in only 7 of 18 pairs that differ by 0.2 eV or more. Three of the nitrides, including the worst miss, had an amorphous layer at the interface, which the calculation lacks, but it fails without them too. SiGe and interface energies are unchecked. So these values are this method's, and aren't known to be a real contact's.", "properties": {}}, "notes": ["every interface is clean and at 0 K; the search lets the outer 3 to 4 Å of each crystal mix, which for a reactive metal can take up most or all of the contact, as that may be only 11 Å thick", "the search is short and can miss the lowest arrangement, and the barriers have no image lowering or band bending", "the k-mesh is shifted to leave out the zone's centre, so states at a band's very edge aren't sampled; a negative barrier means that the Fermi level lies in the band, and its size is rough", "VASP supplied the band edges' small steps from the k-mesh to the true extrema, and the spin–orbit shift"], "electron_barrier_eV": 0.45, "hole_barrier_eV": 0.67, "hse06_band_gap_eV": 1.12, "interface_energy_J_per_m2": 0.44, "interface_energy_with_no_reservoir_J_per_m2": 0.61, "values_are": "means over the cells", "cells_without_a_result": 0, "barrier_standard_error_eV": 0.1, "barrier_standard_error_is": "from these cells' scatter", "chemical_potentials_against_the_elements_eV": {"Si": 0.0, "Y": -0.6, "Cu": -0.12}, "cells": [{"contact_face": "(0001)", "contact_strains_percent": [1.9, 1.9], "area_angstrom2": 89.7, "formula": "Cu66Si114Y16", "electron_barrier_eV": 0.55, "hole_barrier_eV": 0.56, "interface_energy_J_per_m2": 0.41, "k_mesh": [4, 4, 1], "largest_force_eV_per_angstrom": 0.041, "relaxation_settled": true, "thickest_mixed_layer_angstrom": 0.4, "contact_atoms": 82, "contact_atoms_over_3.6_angstrom_from_the_semiconductors": 54, "structure_from_the_learned_potential": {"lattice_angstrom": [[-1.923, 9.993, 0.0], [-7.693, -6.662, 0.0], [-2.365, 2.34, 39.022]], "species": ["Cu", "Cu", "Cu", "Cu", "Cu", "Cu", "Cu", "Cu", "Cu", "Cu", "Cu", "Cu", "Y", "Y", "Y", "Si", "Cu", "Y", "Cu", "Cu", "Cu", "Cu", "Cu", "Cu", "Si", "Si", "Si", "Si", "Si", "Si", "Si", "Si", "Si", "Si", "Si", "Si", "Si", "Si", "Si", "Si", "Si", "Si", "Si", "Si", "Si", "Si", "Si", "Si", "Si", "Si", "Si", "Si", "Si", "Si", "Si", "Si", "Si", "Si", "Si", "Si", "Si", "Si", "Si", "Si", "Si", "Si", "Si", "Si", "Si", "Si", "Si", "Si", "Si", "Si", "Si", "Si", "Si", "Si", "Si", "Si", "Si", "Si", "Si", "Si", "Si", "Si", "Si", "Si", "Si", "Si", "Si", "Si", "Si", "Si", "Si", "Si", "Si", "Si", "Si", "Si", "Si", "Si", "Si", "Si", "Si", "Si", "Si", "Si", "Si", "Si", "Si", "Si", "Si", "Si", "Si", "Si", "Si", "Si", "Si", "Si", "Si", "Si", "Si", "Si", "Si", "Si", "Si", "Si", "Si", "Si", "Si", "Si", "Si", "Si", "Si", "Si", "Cu", "Cu", "Cu", "Cu", "Cu", "Cu", "Y", "Cu", "Si", "Y", "Y", "Y", "Cu", "Cu", "Cu", "Cu", "Cu", "Cu", "Cu", "Cu", "Cu", "Cu", "Cu", "Cu", "Y", "Y", "Y", "Y", "Cu", "Cu", "Cu", "Cu", "Cu", "Cu", "Cu", "Cu", "Cu", "Cu", "Cu", "Cu", "Cu", "Cu", "Cu", "Cu", "Cu", "Cu", "Cu", "Cu", "Y", "Y", "Y", "Y", "Cu", "Cu", "Cu", "Cu", "Cu", "Cu", "Cu", "Cu"], "cartesian_positions_angstrom": [[-1.713, 2.127, -15.616], [-7.507, -2.795, -15.578], [-6.924, -5.32, -15.559], [-6.506, 3.845, -15.547], [-3.666, 0.43, -15.482], [-8.357, 2.105, -15.514], [-4.638, 5.551, -15.511], [-7.95, -0.32, -15.516], [-5.562, -1.151, -15.509], [-3.136, -1.998, -15.435], [-2.672, 7.186, -15.442], [-4.218, 2.95, -15.43], [-2.298, 4.629, -14.038], [-0.917, -0.308, -13.804], [-5.235, -3.492, -13.722], [-3.064, 1.754, -13.665], [-8.044, -4.166, -13.655], [-5.984, 1.257, -13.554], [-7.764, 3.545, -13.524], [-7.186, -1.428, -13.472], [-5.264, 4.325, -13.469], [-8.891, 0.558, -13.336], [-3.79, -0.824, -13.251], [-4.124, 6.985, -13.231], [-5.715, -1.167, -11.557], [-7.832, 2.294, -11.499], [-7.649, -4.445, -11.467], [-5.601, 5.526, -11.438], [-3.748, 2.217, -11.396], [-1.898, 5.706, -11.418], [-2.07, -1.228, -11.373], [-5.778, 3.295, -10.703], [-7.617, 0.042, -10.687], [-1.844, 3.424, -10.635], [-5.689, -3.384, -10.624], [-0.118, 0.003, -10.597], [-3.88, 0.004, -10.565], [-3.806, 6.64, -10.439], [-5.764, 3.308, -8.3], [-7.651, 0.019, -8.292], [-1.912, 3.363, -8.266], [-5.742, -3.341, -8.263], [-0.031, -0.01, -8.242], [-3.863, 0.0, -8.216], [-3.839, 6.655, -8.131], [-7.69, 4.423, -7.489], [-7.672, -2.208, -7.483], [-1.932, 1.13, -7.467], [-3.852, 4.417, -7.454], [-1.892, 7.764, -7.456], [-5.767, 1.119, -7.45], [-3.847, -2.217, -7.441], [-7.693, -2.221, -5.104], [-1.923, 7.773, -5.104], [-5.77, 1.11, -5.104], [-7.693, 4.442, -5.104], [-1.923, 1.11, -5.104], [-3.846, 4.442, -5.104], [-3.846, -2.221, -5.104], [-5.77, -1.11, -4.318], [-7.693, 2.221, -4.318], [-3.846, 2.221, -4.318], [-5.77, 5.552, -4.318], [-7.693, -4.442, -4.318], [-1.923, 5.552, -4.318], [-1.923, -1.11, -4.318], [-5.77, -1.11, -1.963], [-7.693, 2.221, -1.963], [-3.846, 2.221, -1.963], [-5.77, 5.552, -1.963], [-7.693, -4.442, -1.963], [-1.923, 5.552, -1.963], [-1.923, -1.11, -1.963], [-3.846, 0.0, -1.178], [-5.77, 3.331, -1.178], [-1.923, 3.331, -1.178], [-3.846, 6.662, -1.178], [-5.77, -3.331, -1.178], [-7.693, 0.0, -1.178], [-1.923, 9.993, -1.178], [-3.846, 0.0, 1.178], [-5.77, 3.331, 1.178], [-1.923, 3.331, 1.178], [-3.846, 6.662, 1.178], [-5.77, -3.331, 1.178], [-7.693, 0.0, 1.178], [-1.923, 9.993, 1.178], [-1.923, 1.11, 1.963], [-3.846, 4.442, 1.963], [-7.693, -2.221, 1.963], [-1.923, 7.773, 1.963], [-3.846, -2.221, 1.963], [-5.77, 1.11, 1.963], [-7.693, 4.442, 1.963], [-1.923, 1.11, 4.318], [-3.846, 4.442, 4.318], [-7.693, -2.221, 4.318], [-1.923, 7.773, 4.318], [-3.846, -2.221, 4.318], [-5.77, 1.11, 4.318], [-7.693, 4.442, 4.318], [-7.693, -4.442, 5.104], [-1.923, 5.552, 5.104], [-5.77, -1.11, 5.104], [-7.693, 2.221, 5.104], [-1.923, -1.11, 5.104], [-3.846, 2.221, 5.104], [-5.77, 5.552, 5.104], [-5.767, 5.547, 7.443], [-3.848, 2.212, 7.45], [-7.725, -4.438, 7.458], [-5.764, -1.089, 7.457], [-7.682, 2.2, 7.47], [-1.943, 5.535, 7.486], [-1.929, -1.09, 7.492], [-5.779, -3.326, 8.132], [-5.753, 3.329, 8.217], [-9.585, 3.337, 8.243], [-3.872, 6.674, 8.263], [-7.704, -0.031, 8.267], [-1.964, 3.31, 8.289], [-3.856, 0.025, 8.302], [-5.815, -3.309, 10.443], [-5.738, 3.326, 10.569], [-9.497, 3.327, 10.602], [-3.931, 6.716, 10.628], [-7.775, -0.095, 10.637], [-2.002, 3.288, 10.687], [-3.839, 0.035, 10.71], [-7.549, 4.56, 11.38], [-7.725, -2.377, 11.425], [-5.871, 1.111, 11.398], [-4.02, -2.196, 11.441], [-1.969, 7.774, 11.473], [-1.785, 1.039, 11.505], [-3.903, 4.496, 11.559], [-5.489, -3.67, 13.239], [-5.83, 4.152, 13.256], [-0.728, 2.76, 13.344], [-4.349, -1.018, 13.477], [-2.426, 4.747, 13.477], [-1.854, -0.224, 13.529], [-3.639, 2.062, 13.558], [-1.566, 7.484, 13.657], [-6.558, 1.562, 13.667], [-4.376, 6.811, 13.716], [-8.7, 3.627, 13.807], [-7.318, -1.315, 14.046], [-5.4, 0.367, 15.43], [-6.946, -3.87, 15.447], [-6.477, 5.318, 15.442], [-4.056, 4.47, 15.508], [-4.982, -2.234, 15.516], [-5.957, 2.889, 15.482], [-1.668, 3.638, 15.522], [-1.265, 1.214, 15.514], [-3.112, -0.525, 15.553], [-2.692, 8.637, 15.562], [-2.112, 6.114, 15.583], [-7.903, 1.19, 15.622], [-3.581, 2.012, 17.503], [-7.429, -1.324, 17.672], [-4.572, 6.992, 17.543], [-8.387, 3.624, 17.581], [-2.619, 4.758, 17.534], [-6.408, 1.431, 17.512], [-1.674, -0.202, 17.526], [-5.542, -3.587, 17.483], [-0.662, 2.558, 17.506], [-4.588, -0.755, 17.497], [-1.683, 7.539, 17.539], [-5.535, 4.22, 17.492], [-4.085, 4.487, 19.505], [-7.899, 1.172, 19.521], [-3.122, -0.496, 19.504], [-6.938, -3.839, 19.521], [-1.185, 1.163, 19.514], [-5.031, -2.168, 19.514], [-2.147, 6.16, 19.513], [-5.993, 2.828, 19.513], [-1.657, 3.648, 19.52], [-5.5, 0.331, 19.534], [-2.632, 8.672, 19.508], [-6.481, 5.325, 19.494], [-3.592, 2.034, 21.441], [-7.411, -1.334, 21.473], [-4.557, 6.979, 21.348], [-8.402, 3.643, 21.514], [-2.61, 4.784, 21.489], [-6.445, 1.438, 21.534], [-1.708, -0.234, 21.522], [-5.476, -3.579, 21.53], [-0.691, 2.529, 21.501], [-4.518, -0.745, 21.546], [-1.675, 7.561, 21.493], [-5.576, 4.225, 21.515]]}, "structure_relaxed_in_r2scan": {"lattice_angstrom": [[-1.923, 9.993, 0.0], [-7.693, -6.662, 0.0], [-2.371, 2.321, 39.102]], "species": ["Cu", "Cu", "Cu", "Cu", "Cu", "Cu", "Cu", "Cu", "Cu", "Cu", "Cu", "Cu", "Y", "Y", "Y", "Si", "Cu", "Y", "Cu", "Cu", "Cu", "Cu", "Cu", "Cu", "Si", "Si", "Si", "Si", "Si", "Si", "Si", "Si", "Si", "Si", "Si", "Si", "Si", "Si", "Si", "Si", "Si", "Si", "Si", "Si", "Si", "Si", "Si", "Si", "Si", "Si", "Si", "Si", "Si", "Si", "Si", "Si", "Si", "Si", "Si", "Si", "Si", "Si", "Si", "Si", "Si", "Si", "Si", "Si", "Si", "Si", "Si", "Si", "Si", "Si", "Si", "Si", "Si", "Si", "Si", "Si", "Si", "Si", "Si", "Si", "Si", "Si", "Si", "Si", "Si", "Si", "Si", "Si", "Si", "Si", "Si", "Si", "Si", "Si", "Si", "Si", "Si", "Si", "Si", "Si", "Si", "Si", "Si", "Si", "Si", "Si", "Si", "Si", "Si", "Si", "Si", "Si", "Si", "Si", "Si", "Si", "Si", "Si", "Si", "Si", "Si", "Si", "Si", "Si", "Si", "Si", "Si", "Si", "Si", "Si", "Si", "Si", "Cu", "Cu", "Cu", "Cu", "Cu", "Cu", "Y", "Cu", "Si", "Y", "Y", "Y", "Cu", "Cu", "Cu", "Cu", "Cu", "Cu", "Cu", "Cu", "Cu", "Cu", "Cu", "Cu", "Y", "Y", "Y", "Y", "Cu", "Cu", "Cu", "Cu", "Cu", "Cu", "Cu", "Cu", "Cu", "Cu", "Cu", "Cu", "Cu", "Cu", "Cu", "Cu", "Cu", "Cu", "Cu", "Cu", "Y", "Y", "Y", "Y", "Cu", "Cu", "Cu", "Cu", "Cu", "Cu", "Cu", "Cu"], "cartesian_positions_angstrom": [[-1.708, 2.134, -15.651], [-7.485, -2.799, -15.617], [-6.944, -5.327, -15.59], [-6.512, 3.856, -15.582], [-3.653, 0.451, -15.504], [-8.391, 2.111, -15.564], [-4.634, 5.566, -15.553], [-7.94, -0.304, -15.57], [-5.55, -1.15, -15.551], [-3.156, -2.003, -15.482], [-2.693, 7.192, -15.492], [-4.204, 2.973, -15.442], [-2.284, 4.659, -14.073], [-0.966, -0.319, -13.858], [-5.272, -3.53, -13.733], [-3.052, 1.799, -13.662], [-8.077, -4.17, -13.659], [-5.986, 1.295, -13.633], [-7.782, 3.507, -13.558], [-7.162, -1.406, -13.529], [-5.295, 4.375, -13.5], [-8.918, 0.563, -13.408], [-3.802, -0.832, -13.294], [-4.137, 6.978, -13.271], [-5.733, -1.162, -11.567], [-7.81, 2.291, -11.493], [-7.668, -4.45, -11.454], [-5.597, 5.518, -11.435], [-3.762, 2.191, -11.386], [-1.884, 5.702, -11.433], [-2.078, -1.22, -11.383], [-5.773, 3.297, -10.667], [-7.621, 0.039, -10.654], [-1.858, 3.423, -10.63], [-5.69, -3.38, -10.634], [-0.111, -0.008, -10.607], [-3.889, -0.016, -10.536], [-3.798, 6.64, -10.454], [-5.757, 3.306, -8.276], [-7.656, 0.018, -8.27], [-1.918, 3.36, -8.265], [-5.746, -3.347, -8.265], [-0.032, -0.007, -8.246], [-3.864, -0.008, -8.194], [-3.835, 6.658, -8.14], [-7.689, 4.419, -7.488], [-7.673, -2.212, -7.483], [-1.932, 1.13, -7.464], [-3.848, 4.423, -7.449], [-1.895, 7.771, -7.453], [-5.766, 1.116, -7.438], [-3.847, -2.226, -7.438], [-7.693, -2.221, -5.104], [-1.923, 7.773, -5.104], [-5.77, 1.11, -5.104], [-7.693, 4.442, -5.104], [-1.923, 1.11, -5.104], [-3.846, 4.442, -5.104], [-3.846, -2.221, -5.104], [-5.77, -1.11, -4.318], [-7.693, 2.221, -4.318], [-3.846, 2.221, -4.318], [-5.77, 5.552, -4.318], [-7.693, -4.442, -4.318], [-1.923, 5.552, -4.318], [-1.923, -1.11, -4.318], [-5.77, -1.11, -1.963], [-7.693, 2.221, -1.963], [-3.846, 2.221, -1.963], [-5.77, 5.552, -1.963], [-7.693, -4.442, -1.963], [-1.923, 5.552, -1.963], [-1.923, -1.11, -1.963], [-3.846, 0.0, -1.178], [-5.77, 3.331, -1.178], [-1.923, 3.331, -1.178], [-3.846, 6.662, -1.178], [-5.77, -3.331, -1.178], [-7.693, 0.0, -1.178], [-1.923, 9.993, -1.178], [-3.846, 0.0, 1.178], [-5.77, 3.331, 1.178], [-1.923, 3.331, 1.178], [-3.846, 6.662, 1.178], [-5.77, -3.331, 1.178], [-7.693, 0.0, 1.178], [-1.923, 9.993, 1.178], [-1.923, 1.11, 1.963], [-3.846, 4.442, 1.963], [-7.693, -2.221, 1.963], [-1.923, 7.773, 1.963], [-3.846, -2.221, 1.963], [-5.77, 1.11, 1.963], [-7.693, 4.442, 1.963], [-1.923, 1.11, 4.318], [-3.846, 4.442, 4.318], [-7.693, -2.221, 4.318], [-1.923, 7.773, 4.318], [-3.846, -2.221, 4.318], [-5.77, 1.11, 4.318], [-7.693, 4.442, 4.318], [-7.693, -4.442, 5.104], [-1.923, 5.552, 5.104], [-5.77, -1.11, 5.104], [-7.693, 2.221, 5.104], [-1.923, -1.11, 5.104], [-3.846, 2.221, 5.104], [-5.77, 5.552, 5.104], [-5.77, 5.557, 7.436], [-3.851, 2.215, 7.436], [-7.722, -4.441, 7.451], [-5.768, -1.093, 7.448], [-7.685, 2.201, 7.462], [-1.942, 5.543, 7.481], [-1.928, -1.089, 7.486], [-5.782, -3.328, 8.136], [-5.753, 3.338, 8.191], [-9.586, 3.337, 8.242], [-3.871, 6.676, 8.26], [-7.698, -0.029, 8.261], [-1.961, 3.313, 8.266], [-3.859, 0.025, 8.274], [-5.822, -3.308, 10.448], [-5.729, 3.346, 10.531], [-9.507, 3.339, 10.6], [-3.929, 6.711, 10.627], [-7.762, -0.093, 10.624], [-1.999, 3.292, 10.648], [-3.844, 0.033, 10.663], [-7.54, 4.552, 11.374], [-7.737, -2.372, 11.424], [-5.857, 1.137, 11.377], [-4.021, -2.188, 11.426], [-1.951, 7.781, 11.445], [-1.806, 1.041, 11.486], [-3.887, 4.493, 11.56], [-5.482, -3.654, 13.261], [-5.818, 4.16, 13.28], [-0.703, 2.759, 13.394], [-4.323, -1.05, 13.488], [-2.451, 4.732, 13.512], [-1.84, -0.182, 13.544], [-3.637, 2.03, 13.612], [-1.536, 7.492, 13.646], [-6.569, 1.524, 13.65], [-4.343, 6.856, 13.718], [-8.656, 3.642, 13.84], [-7.332, -1.337, 14.061], [-5.414, 0.353, 15.424], [-6.926, -3.87, 15.474], [-6.462, 5.329, 15.466], [-4.069, 4.475, 15.529], [-4.983, -2.241, 15.536], [-5.967, 2.876, 15.485], [-1.679, 3.63, 15.552], [-1.228, 1.215, 15.544], [-3.106, -0.53, 15.566], [-2.676, 8.652, 15.571], [-2.133, 6.124, 15.598], [-7.91, 1.191, 15.636], [-3.581, 1.98, 17.536], [-7.437, -1.333, 17.685], [-4.569, 6.996, 17.553], [-8.397, 3.634, 17.597], [-2.629, 4.752, 17.557], [-6.416, 1.42, 17.52], [-1.664, -0.213, 17.545], [-5.532, -3.591, 17.524], [-0.662, 2.564, 17.542], [-4.604, -0.762, 17.505], [-1.681, 7.541, 17.56], [-5.53, 4.215, 17.51], [-4.089, 4.475, 19.532], [-7.9, 1.176, 19.545], [-3.129, -0.508, 19.508], [-6.937, -3.835, 19.568], [-1.186, 1.16, 19.539], [-5.033, -2.172, 19.538], [-2.148, 6.156, 19.538], [-5.995, 2.825, 19.538], [-1.662, 3.65, 19.545], [-5.51, 0.332, 19.553], [-2.634, 8.663, 19.532], [-6.479, 5.318, 19.524], [-3.591, 2.015, 21.476], [-7.421, -1.346, 21.522], [-4.554, 6.983, 21.392], [-8.408, 3.669, 21.536], [-2.617, 4.771, 21.52], [-6.458, 1.434, 21.569], [-1.711, -0.246, 21.536], [-5.464, -3.583, 21.574], [-0.707, 2.533, 21.534], [-4.535, -0.752, 21.555], [-1.669, 7.558, 21.521], [-5.571, 4.23, 21.559]]}}, {"contact_face": "(10-10)", "contact_strains_percent": [3.8, -2.1], "area_angstrom2": 102.5, "formula": "Cu80Si129Y20", "electron_barrier_eV": 0.34, "hole_barrier_eV": 0.77, "interface_energy_J_per_m2": 0.47, "k_mesh": [4, 2, 1], "largest_force_eV_per_angstrom": 0.052, "relaxation_settled": true, "thickest_mixed_layer_angstrom": 0.0, "contact_atoms": 100, "contact_atoms_over_3.6_angstrom_from_the_semiconductors": 78, "structure_from_the_learned_potential": {"lattice_angstrom": [[0.0, 6.662, 0.0], [-15.386, 0.0, 0.0], [6.119, -1.108, 40.144]], "species": ["Cu", "Cu", "Cu", "Cu", "Cu", "Cu", "Cu", "Cu", "Cu", "Cu", "Cu", "Cu", "Cu", "Cu", "Cu", "Cu", "Cu", "Cu", "Cu", "Cu", "Cu", "Y", "Y", "Cu", "Y", "Cu", "Y", "Cu", "Cu", "Y", "Si", "Si", "Si", "Si", "Si", "Si", "Si", "Si", "Si", "Si", "Si", "Si", "Si", "Si", "Si", "Si", "Si", "Si", "Si", "Si", "Si", "Si", "Si", "Si", "Si", "Si", "Si", "Si", "Si", "Si", "Si", "Si", "Si", "Si", "Si", "Si", "Si", "Si", "Si", "Si", "Si", "Si", "Si", "Si", "Si", "Si", "Si", "Si", "Si", "Si", "Si", "Si", "Si", "Si", "Si", "Si", "Si", "Si", "Si", "Si", "Si", "Si", "Si", "Si", "Si", "Si", "Si", "Si", "Si", "Si", "Si", "Si", "Si", "Si", "Si", "Si", "Si", "Si", "Si", "Si", "Si", "Si", "Si", "Si", "Si", "Si", "Si", "Si", "Si", "Si", "Si", "Si", "Si", "Si", "Si", "Si", "Si", "Si", "Si", "Si", "Si", "Si", "Si", "Si", "Si", "Si", "Si", "Si", "Si", "Si", "Si", "Si", "Si", "Si", "Si", "Si", "Si", "Si", "Si", "Si", "Si", "Si", "Si", "Si", "Si", "Si", "Si", "Si", "Si", "Cu", "Cu", "Cu", "Y", "Y", "Y", "Y", "Y", "Cu", "Cu", "Cu", "Cu", "Cu", "Cu", "Cu", "Cu", "Cu", "Cu", "Cu", "Cu", "Cu", "Cu", "Cu", "Cu", "Cu", "Cu", "Cu", "Cu", "Cu", "Cu", "Y", "Y", "Y", "Y", "Y", "Cu", "Cu", "Cu", "Cu", "Cu", "Cu", "Cu", "Cu", "Cu", "Cu", "Cu", "Cu", "Cu", "Cu", "Cu", "Cu", "Cu", "Cu", "Cu", "Cu", "Cu", "Cu", "Cu", "Cu", "Cu", "Y", "Y", "Y", "Y", "Y", "Cu", "Cu", "Cu", "Cu", "Cu"], "cartesian_positions_angstrom": [[-0.996, 0.511, -16.602], [-7.196, 1.894, -16.61], [-10.194, 5.848, -16.607], [-13.307, 3.198, -16.601], [-4.084, 4.515, -16.469], [-12.54, 5.547, -15.972], [-4.846, 2.162, -15.9], [-11.009, 3.569, -15.9], [-6.388, 4.161, -15.846], [-14.116, 0.84, -15.827], [-0.225, 2.842, -15.827], [-9.477, 1.538, -15.805], [-1.784, 4.848, -15.764], [-3.244, 0.205, -15.747], [-7.902, 6.218, -15.779], [-14.871, 5.126, -15.259], [-11.872, 1.29, -15.251], [-2.517, 2.577, -15.169], [-5.489, 6.434, -15.141], [-8.717, 3.898, -15.134], [-13.356, 6.316, -13.816], [-7.011, 1.731, -13.798], [-0.932, 0.52, -13.74], [-4.041, 1.395, -13.731], [-10.45, 6.108, -13.769], [-10.438, 2.58, -13.7], [-13.366, 3.211, -13.686], [-6.952, 5.168, -13.673], [-0.956, 3.825, -13.546], [-3.948, 4.508, -13.469], [-8.731, 3.902, -12.831], [-13.422, 5.605, -11.629], [-15.38, 2.324, -11.59], [-5.921, 5.569, -11.563], [-3.922, 2.137, -11.55], [-1.88, 5.486, -11.544], [-11.383, 2.196, -11.574], [-7.788, 2.377, -11.093], [-9.529, 5.439, -11.092], [-3.879, 6.585, -10.728], [-15.353, 0.035, -10.714], [-1.967, 3.288, -10.7], [-13.395, 3.343, -10.707], [-11.541, 6.656, -10.655], [-5.743, 3.381, -10.578], [-7.679, 0.06, -10.523], [-9.746, 3.28, -10.253], [-3.839, 6.632, -8.321], [-0.009, 6.672, -8.323], [-13.457, 3.331, -8.319], [-1.935, 3.322, -8.31], [-11.53, 6.663, -8.275], [-5.723, 3.345, -8.225], [-7.652, 0.033, -8.182], [-9.635, 3.324, -7.993], [-0.007, 4.44, -7.517], [-1.931, 1.106, -7.502], [-13.467, 1.11, -7.499], [-3.814, 4.448, -7.458], [-5.716, 1.119, -7.458], [-7.653, 4.453, -7.441], [-11.584, 4.462, -7.436], [-9.614, 1.072, -7.418], [-5.77, 1.11, -5.104], [-7.693, 4.442, -5.104], [-1.923, 1.11, -5.104], [-3.846, 4.442, -5.104], [-13.462, 1.11, -5.104], [0.0, 4.442, -5.104], [-9.616, 1.11, -5.104], [-11.539, 4.442, -5.104], [-3.846, 2.221, -4.318], [-5.77, 5.552, -4.318], [0.0, 2.221, -4.318], [-1.923, 5.552, -4.318], [-11.539, 2.221, -4.318], [-13.462, 5.552, -4.318], [-7.693, 2.221, -4.318], [-9.616, 5.552, -4.318], [-3.846, 2.221, -1.963], [-5.77, 5.552, -1.963], [0.0, 2.221, -1.963], [-1.923, 5.552, -1.963], [-11.539, 2.221, -1.963], [-13.462, 5.552, -1.963], [-7.693, 2.221, -1.963], [-9.616, 5.552, -1.963], [-1.923, 3.331, -1.178], [-3.846, 0.0, -1.178], [-13.462, 3.331, -1.178], [0.0, 6.662, -1.178], [-9.616, 3.331, -1.178], [-11.539, 6.662, -1.178], [-5.77, 3.331, -1.178], [-7.693, 6.662, -1.178], [-1.923, 3.331, 1.178], [-3.846, 6.662, 1.178], [-13.462, 3.331, 1.178], [0.0, 6.662, 1.178], [-9.616, 3.331, 1.178], [-11.539, 6.662, 1.178], [-5.77, 3.331, 1.178], [-7.693, 6.662, 1.178], [0.0, 4.442, 1.963], [-1.923, 1.11, 1.963], [-11.539, 4.442, 1.963], [-13.462, 1.11, 1.963], [-7.693, 4.442, 1.963], [-9.616, 1.11, 1.963], [-3.846, 4.442, 1.963], [-5.77, 1.11, 1.963], [0.0, 4.442, 4.318], [-1.923, 1.11, 4.318], [-11.539, 4.442, 4.318], [-13.462, 1.11, 4.318], [-7.693, 4.442, 4.318], [-9.616, 1.11, 4.318], [-3.846, 4.442, 4.318], [-5.77, 1.11, 4.318], [-13.462, 5.552, 5.104], [0.0, 2.221, 5.104], [-9.616, 5.552, 5.104], [-11.539, 2.221, 5.104], [-5.77, 5.552, 5.104], [-7.693, 2.221, 5.104], [-1.923, 5.552, 5.104], [-3.846, 2.221, 5.104], [-5.775, 5.586, 7.433], [-3.856, 2.174, 7.44], [-7.701, 2.246, 7.452], [-13.444, 5.533, 7.47], [-11.534, 2.227, 7.47], [-1.948, 5.519, 7.472], [-9.619, 5.587, 7.48], [-15.383, 2.188, 7.482], [-5.753, 3.36, 8.12], [-0.004, 6.602, 8.228], [-1.959, 3.28, 8.235], [-9.613, 3.366, 8.254], [-7.682, 0.037, 8.238], [-13.458, 3.311, 8.259], [-11.545, 0.023, 8.297], [-3.864, 6.635, 8.286], [-5.739, 3.493, 10.427], [-0.066, 6.475, 10.57], [-2.054, 3.194, 10.583], [-9.605, 3.409, 10.613], [-13.481, 3.258, 10.618], [-7.653, 0.149, 10.598], [-11.565, 0.024, 10.683], [-3.899, 0.023, 10.672], [-7.586, 4.561, 11.338], [-5.744, 1.395, 11.364], [-13.625, 1.045, 11.444], [-0.11, 4.181, 11.43], [-9.579, 1.18, 11.496], [-11.57, 4.442, 11.517], [-1.908, 0.928, 11.524], [-3.931, 4.471, 11.586], [-5.646, 3.124, 13.191], [-14.682, 2.193, 13.456], [-2.574, 6.257, 13.433], [-6.028, 6.213, 13.405], [-2.222, 3.07, 13.517], [-14.715, 5.795, 13.61], [-11.769, 1.413, 13.65], [-9.021, 3.76, 13.648], [-8.925, 0.761, 13.657], [-11.776, 4.691, 13.742], [-7.113, 1.919, 14.908], [-4.108, 4.717, 14.856], [-1.07, 0.886, 14.982], [-13.359, 3.493, 15.102], [-10.261, 6.016, 15.147], [-4.837, 2.392, 15.521], [-6.443, 4.266, 15.564], [-1.78, 5.163, 15.595], [-7.957, 6.32, 15.637], [-3.361, 0.405, 15.606], [-0.242, 3.141, 15.667], [-12.579, 5.803, 15.75], [-14.118, 1.163, 15.738], [-11.058, 3.717, 15.856], [-9.461, 1.699, 15.838], [-5.645, 0.046, 16.269], [-2.572, 2.754, 16.34], [-14.884, 5.437, 16.449], [-8.727, 4.067, 16.481], [-11.803, 1.418, 16.526], [-13.352, 3.44, 17.929], [-10.268, 6.064, 17.946], [-4.112, 4.747, 17.73], [-1.051, 0.777, 17.826], [-7.149, 2.036, 17.789], [-10.249, 2.726, 17.934], [-7.146, 5.392, 17.784], [-1.062, 4.112, 17.803], [-13.365, 0.101, 17.891], [-4.122, 1.408, 17.752], [-11.812, 1.416, 19.307], [-8.688, 4.051, 19.245], [-2.591, 2.768, 19.206], [-14.908, 5.44, 19.277], [-5.629, 0.059, 19.206], [-11.026, 3.754, 20.048], [-7.944, 6.39, 19.978], [-1.814, 5.092, 19.964], [-14.122, 1.099, 20.018], [-4.878, 2.401, 19.924], [-12.591, 5.751, 20.05], [-9.49, 1.729, 20.036], [-3.334, 0.427, 19.945], [-0.283, 3.1, 19.981], [-6.393, 4.4, 19.931], [-13.356, 3.43, 20.768], [-10.276, 6.082, 20.782], [-4.102, 4.75, 20.658], [-1.041, 0.754, 20.72], [-7.177, 2.069, 20.684], [-14.897, 5.416, 22.166], [-11.812, 1.433, 22.149], [-5.62, 0.087, 22.077], [-2.572, 2.768, 22.108], [-8.712, 4.078, 22.081], [-11.827, 4.733, 22.206], [-8.701, 0.736, 22.152], [-2.578, 6.084, 22.134], [-14.893, 2.106, 22.14], [-5.631, 3.411, 22.072]]}, "structure_relaxed_in_r2scan": {"lattice_angstrom": [[0.0, 6.662, 0.0], [-15.386, 0.0, 0.0], [6.119, -1.119, 40.142]], "species": ["Cu", "Cu", "Cu", "Cu", "Cu", "Cu", "Cu", "Cu", "Cu", "Cu", "Cu", "Cu", "Cu", "Cu", "Cu", "Cu", "Cu", "Cu", "Cu", "Cu", "Cu", "Y", "Y", "Cu", "Y", "Cu", "Y", "Cu", "Cu", "Y", "Si", "Si", "Si", "Si", "Si", "Si", "Si", "Si", "Si", "Si", "Si", "Si", "Si", "Si", "Si", "Si", "Si", "Si", "Si", "Si", "Si", "Si", "Si", "Si", "Si", "Si", "Si", "Si", "Si", "Si", "Si", "Si", "Si", "Si", "Si", "Si", "Si", "Si", "Si", "Si", "Si", "Si", "Si", "Si", "Si", "Si", "Si", "Si", "Si", "Si", "Si", "Si", "Si", "Si", "Si", "Si", "Si", "Si", "Si", "Si", "Si", "Si", "Si", "Si", "Si", "Si", "Si", "Si", "Si", "Si", "Si", "Si", "Si", "Si", "Si", "Si", "Si", "Si", "Si", "Si", "Si", "Si", "Si", "Si", "Si", "Si", "Si", "Si", "Si", "Si", "Si", "Si", "Si", "Si", "Si", "Si", "Si", "Si", "Si", "Si", "Si", "Si", "Si", "Si", "Si", "Si", "Si", "Si", "Si", "Si", "Si", "Si", "Si", "Si", "Si", "Si", "Si", "Si", "Si", "Si", "Si", "Si", "Si", "Si", "Si", "Si", "Si", "Si", "Si", "Cu", "Cu", "Cu", "Y", "Y", "Y", "Y", "Y", "Cu", "Cu", "Cu", "Cu", "Cu", "Cu", "Cu", "Cu", "Cu", "Cu", "Cu", "Cu", "Cu", "Cu", "Cu", "Cu", "Cu", "Cu", "Cu", "Cu", "Cu", "Cu", "Y", "Y", "Y", "Y", "Y", "Cu", "Cu", "Cu", "Cu", "Cu", "Cu", "Cu", "Cu", "Cu", "Cu", "Cu", "Cu", "Cu", "Cu", "Cu", "Cu", "Cu", "Cu", "Cu", "Cu", "Cu", "Cu", "Cu", "Cu", "Cu", "Y", "Y", "Y", "Y", "Y", "Cu", "Cu", "Cu", "Cu", "Cu"], "cartesian_positions_angstrom": [[-0.998, 0.515, -16.607], [-7.195, 1.91, -16.621], [-10.196, 5.846, -16.597], [-13.309, 3.188, -16.613], [-4.076, 4.534, -16.492], [-12.539, 5.534, -15.964], [-4.843, 2.192, -15.91], [-11.022, 3.567, -15.894], [-6.376, 4.178, -15.85], [-14.128, 0.839, -15.83], [-0.232, 2.847, -15.857], [-9.475, 1.537, -15.79], [-1.768, 4.843, -15.792], [-3.234, 0.213, -15.745], [-7.902, 6.237, -15.761], [-14.862, 5.115, -15.24], [-11.879, 1.269, -15.257], [-2.508, 2.583, -15.164], [-5.493, 6.473, -15.152], [-8.722, 3.913, -15.142], [-13.353, 6.333, -13.812], [-6.99, 1.768, -13.831], [-0.915, 0.498, -13.746], [-4.028, 1.415, -13.739], [-10.471, 6.12, -13.772], [-10.427, 2.563, -13.7], [-13.353, 3.193, -13.725], [-6.936, 5.174, -13.674], [-0.922, 3.82, -13.57], [-3.933, 4.579, -13.551], [-8.719, 3.917, -12.827], [-13.431, 5.597, -11.628], [-15.393, 2.33, -11.581], [-5.904, 5.545, -11.548], [-3.903, 2.164, -11.545], [-1.885, 5.475, -11.531], [-11.394, 2.201, -11.565], [-7.79, 2.354, -11.116], [-9.559, 5.435, -11.101], [-3.874, 6.599, -10.731], [-15.356, 0.036, -10.715], [-1.959, 3.291, -10.656], [-13.411, 3.339, -10.704], [-11.565, 6.661, -10.646], [-5.746, 3.361, -10.563], [-7.688, 0.039, -10.546], [-9.745, 3.273, -10.259], [-3.844, 6.634, -8.326], [-0.012, 6.665, -8.326], [-13.458, 3.327, -8.317], [-1.938, 3.315, -8.282], [-11.536, 6.665, -8.272], [-5.735, 3.336, -8.219], [-7.66, 0.027, -8.198], [-9.639, 3.326, -7.995], [-0.004, 4.436, -7.51], [-1.934, 1.094, -7.494], [-13.474, 1.107, -7.496], [-3.825, 4.446, -7.455], [-5.724, 1.109, -7.458], [-7.66, 4.451, -7.44], [-11.588, 4.46, -7.435], [-9.618, 1.07, -7.422], [-5.77, 1.11, -5.104], [-7.693, 4.442, -5.104], [-1.923, 1.11, -5.104], [-3.846, 4.442, -5.104], [-13.462, 1.11, -5.104], [0.0, 4.442, -5.104], [-9.616, 1.11, -5.104], [-11.539, 4.442, -5.104], [-3.846, 2.221, -4.318], [-5.77, 5.552, -4.318], [0.0, 2.221, -4.318], [-1.923, 5.552, -4.318], [-11.539, 2.221, -4.318], [-13.462, 5.552, -4.318], [-7.693, 2.221, -4.318], [-9.616, 5.552, -4.318], [-3.846, 2.221, -1.963], [-5.77, 5.552, -1.963], [0.0, 2.221, -1.963], [-1.923, 5.552, -1.963], [-11.539, 2.221, -1.963], [-13.462, 5.552, -1.963], [-7.693, 2.221, -1.963], [-9.616, 5.552, -1.963], [-1.923, 3.331, -1.178], [-3.846, 0.0, -1.178], [-13.462, 3.331, -1.178], [0.0, 6.662, -1.178], [-9.616, 3.331, -1.178], [-11.539, 6.662, -1.178], [-5.77, 3.331, -1.178], [-7.693, 6.662, -1.178], [-1.923, 3.331, 1.178], [-3.846, 6.662, 1.178], [-13.462, 3.331, 1.178], [0.0, 6.662, 1.178], [-9.616, 3.331, 1.178], [-11.539, 6.662, 1.178], [-5.77, 3.331, 1.178], [-7.693, 6.662, 1.178], [0.0, 4.442, 1.963], [-1.923, 1.11, 1.963], [-11.539, 4.442, 1.963], [-13.462, 1.11, 1.963], [-7.693, 4.442, 1.963], [-9.616, 1.11, 1.963], [-3.846, 4.442, 1.963], [-5.77, 1.11, 1.963], [0.0, 4.442, 4.318], [-1.923, 1.11, 4.318], [-11.539, 4.442, 4.318], [-13.462, 1.11, 4.318], [-7.693, 4.442, 4.318], [-9.616, 1.11, 4.318], [-3.846, 4.442, 4.318], [-5.77, 1.11, 4.318], [-13.462, 5.552, 5.104], [0.0, 2.221, 5.104], [-9.616, 5.552, 5.104], [-11.539, 2.221, 5.104], [-5.77, 5.552, 5.104], [-7.693, 2.221, 5.104], [-1.923, 5.552, 5.104], [-3.846, 2.221, 5.104], [-5.782, 5.588, 7.432], [-3.858, 2.182, 7.437], [-7.707, 2.247, 7.45], [-13.447, 5.555, 7.469], [-11.536, 2.241, 7.468], [-1.946, 5.532, 7.47], [-9.627, 5.597, 7.481], [-15.393, 2.202, 7.48], [-5.758, 3.359, 8.115], [-0.006, 6.619, 8.233], [-1.966, 3.293, 8.238], [-9.615, 3.375, 8.252], [-7.689, 0.039, 8.248], [-13.463, 3.328, 8.243], [-11.549, 0.04, 8.307], [-3.868, 6.637, 8.271], [-5.741, 3.47, 10.424], [-0.07, 6.498, 10.576], [-2.061, 3.207, 10.588], [-9.609, 3.418, 10.613], [-13.49, 3.285, 10.596], [-7.666, 0.141, 10.605], [-11.581, 0.038, 10.694], [-3.909, 0.007, 10.647], [-7.581, 4.549, 11.333], [-5.748, 1.376, 11.364], [-13.64, 1.081, 11.458], [-0.12, 4.206, 11.404], [-9.582, 1.196, 11.497], [-11.579, 4.453, 11.522], [-1.935, 0.918, 11.506], [-3.943, 4.461, 11.583], [-5.569, 3.119, 13.246], [-14.655, 2.154, 13.504], [-2.516, 6.262, 13.454], [-6.012, 6.235, 13.427], [-2.208, 3.041, 13.54], [-14.742, 5.748, 13.631], [-11.762, 1.343, 13.692], [-8.993, 3.802, 13.685], [-8.907, 0.752, 13.666], [-11.794, 4.68, 13.758], [-7.118, 1.942, 14.93], [-4.095, 4.715, 14.844], [-1.049, 0.876, 15.032], [-13.334, 3.455, 15.122], [-10.261, 6.004, 15.152], [-4.832, 2.396, 15.561], [-6.432, 4.28, 15.578], [-1.769, 5.143, 15.575], [-7.958, 6.321, 15.643], [-3.361, 0.403, 15.616], [-0.226, 3.134, 15.686], [-12.583, 5.79, 15.761], [-14.112, 1.145, 15.766], [-11.035, 3.686, 15.854], [-9.465, 1.705, 15.841], [-5.64, 0.047, 16.271], [-2.561, 2.745, 16.351], [-14.895, 5.439, 16.461], [-8.706, 4.056, 16.504], [-11.802, 1.407, 16.547], [-13.336, 3.449, 17.935], [-10.268, 6.044, 17.956], [-4.116, 4.738, 17.727], [-1.038, 0.793, 17.858], [-7.161, 2.007, 17.809], [-10.252, 2.724, 17.95], [-7.15, 5.408, 17.787], [-1.065, 4.116, 17.804], [-13.351, 0.074, 17.897], [-4.114, 1.397, 17.763], [-11.809, 1.41, 19.325], [-8.686, 4.04, 19.261], [-2.596, 2.775, 19.205], [-14.905, 5.438, 19.296], [-5.621, 0.052, 19.22], [-11.024, 3.752, 20.063], [-7.946, 6.389, 19.973], [-1.81, 5.087, 19.981], [-14.124, 1.097, 20.006], [-4.879, 2.399, 19.929], [-12.59, 5.747, 20.056], [-9.487, 1.722, 20.045], [-3.337, 0.434, 19.966], [-0.286, 3.096, 19.969], [-6.393, 4.401, 19.922], [-13.359, 3.431, 20.758], [-10.275, 6.077, 20.784], [-4.104, 4.747, 20.649], [-1.037, 0.751, 20.726], [-7.174, 2.063, 20.684], [-14.909, 5.406, 22.171], [-11.811, 1.441, 22.163], [-5.612, 0.082, 22.082], [-2.577, 2.764, 22.094], [-8.704, 4.069, 22.097], [-11.837, 4.744, 22.208], [-8.69, 0.711, 22.151], [-2.584, 6.079, 22.139], [-14.888, 2.11, 22.126], [-5.636, 3.409, 22.07]]}}], "notes_on_the_results": {"notes": ["the search could add or remove atoms at the chemical potentials given, as if from a reservoir, and the interface energy includes what that gained; had the two crystals been their only source, with pure elements left over, the same cells would give 0.61 J/m², or less if those elements reacted in turn"]}, "run_times": ["structure search with the learned potential PET-MAD, 2 runs (196 to 229 atoms): 2,046 to 2,142 s each on 16 vCPUs (AMD EPYC).", "r²SCAN relaxation in our DFT code, 2 runs (196 to 229 atoms): 224 to 300 s each on 16 vCPUs (AMD EPYC).", "r²SCAN single point in our DFT code (196 atoms): 972 s on 60 vCPUs (Intel Xeon).", "r²SCAN single point in our DFT code (229 atoms): 138 s on 60 vCPUs (Intel Xeon)."]}